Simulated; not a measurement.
{"formula": "DyNiSb2", "space_group": "P4/nmm", "property": "Mössbauer parameters", "of": {"nucleus": "121Sb"}, "method": {"name": "r²SCAN", "program": "our DFT code", "known_error": "In our tests its isomer shifts missed 16 measured ones by 0.5 mm/s on average, and its quadrupole couplings missed 83 measured ones of various elements, three of them Sb's, by 10% in the median."}, "notes": ["The parameters are for atoms at rest. Velocities are for the γ ray of 37.13 keV. The coupling is eQVzz, for the ground level's tabulated quadrupole moment Q of −543 mb (Stone, IAEA, INDC(NDS)-0833, 2021). A site's number counts its element's sites in the structure's order.", "The isomer shift is against InSb, from the density at the nucleus by a straight line that is fitted to the measured shifts of 16 sites. In our tests that line put InSb itself at +0.47 mm/s, and not at zero. How well it ranks similar crystals hasn't been tested. Any hyperfine field from the 4f moments of Dy is left out.", "Spin–orbit coupling is left out, which can move the gradients at and beside Sb. In our tests it moved some heavy elements' by next to nothing, and Bi's in Bi₂Se₃ by over half.", "The remaining notes are on the crystal's structure and ground state.", "Dy is calculated as trivalent, with its 4f electrons held in the core, so their moment and levels are left out. Its PAW file is pslibrary's, regenerated with an added f projector that was set by agreement with VASP.", "The ground state's values with spin–orbit coupling are our DFT code's without it, plus the changes that VASP finds in r²SCAN, since our DFT code can't add it with our PAW files that hold 4f electrons in the core."], "values": {"sites": {"Sb1": {"isomer_shift_mm_per_s": -1.25, "quadrupole_coupling_mm_per_s": 14.61, "Vzz_1e21_V_per_m2": -33.3, "asymmetry": 0, "Vzz_axis": "along c"}, "Sb2": {"isomer_shift_mm_per_s": 1.64, "quadrupole_coupling_mm_per_s": -2.2, "Vzz_1e21_V_per_m2": 5.02, "asymmetry": 0, "Vzz_axis": "along c"}}, "mean_isomer_shift_mm_per_s": 0.19}, "structure": {"origin_choice": 2, "cell": {"a": 4.331, "c": 9.403}, "sites": [["Dy", "2c", 0.25, 0.25, 0.2384], ["Ni", "2a", 0.75, 0.25, 0], ["Sb", "2b", 0.75, 0.25, 0.5], ["Sb", "2c", 0.25, 0.25, 0.8616]], "relaxed_in": "r²SCAN", "starting_structure": "a calculated one from the Materials Project"}, "ground_state": {"method": "r²SCAN", "program": "our DFT code", "energy_above_hull_meV_per_atom": 62, "magnetic_order_without_4f_moments": "none"}, "notes_on_the_results": {"notes": ["By Löwdin's projections, Sb1's valence shell holds 1.67 s and 3.40 p electrons, of which the p orbital along the axis of Vzz holds 1.38 electrons, and the two across it 1.01 each on average; Sb2's valence shell holds 1.55 s and 3.75 p electrons, of which the p orbital along the axis of Vzz holds 1.23 electrons, and the two across it 1.26 each on average. These counts move charge from anions to cations, so they compare only between sites with like neighbours, and to about 0.03 electron. In our tests such counts followed large changes of a gradient, but not always those of about 10%. In a few test crystals an s electron was worth about −19 mm/s of shift, and a p electron +1."]}, "run_times": {"this_property": ["Our DFT code, r²SCAN single point with electric field gradients (8 atoms, 2,250 k-points): 21 s on 16 vCPUs (AMD EPYC).", "Our DFT code, r²SCAN single point with electric field gradients (8 atoms, 1,152 k-points): 36 s on 4 vCPUs (AMD EPYC).", "Our DFT code, r²SCAN single point (8 atoms, 486 k-points): 24 s on 4 vCPUs (AMD EPYC).", "Together these used 9.6 vCPU-minutes."]}}